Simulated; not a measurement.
{"formula": "SrCu2AlSe4", "space_group": "I-42m", "property": "relaxed structure and formation energy", "method": {"name": "r²SCAN", "program": "dft", "known_error": "On compounds other than oxides and halides in our tests, it missed measured formation enthalpies by 0.06 eV per atom and volumes by 1.6% on average. Its competing phases and elements may have used any of our builds. Put on one zero, their energies agreed within 0.13 meV per atom in nine of ten, but about one magnetic run in fifty ended in another state."}, "notes": ["A learned potential took the relaxation's first steps, and DFT finished it. No distortion of lower symmetry was looked for, except any that an order of spins or orbitals brings, so the crystal may be unstable against one.", "The hull is built from a list of measured and predicted phases of these elements, in the same method. Most of those were relaxed by a learned potential and then loosely by DFT, which in a few left the potential's cell as it was.", "In our tests the cohesive energies of 22 transition metals missed by 0.4 eV per atom on average, and a compound carries its elements' errors in proportion.", "The states at the Fermi level are averaged over about 0.1 eV.", "Our list of phases has no other structure of this formula, so none was compared."], "structure": {"cell": {"a": 6.708, "c": 8.083}, "sites": [["Sr", "2a", 0, 0, 0], ["Cu", "4d", 0, 0.5, 0.25], ["Al", "2b", 0, 0, 0.5], ["Se", "8i", 0.2043, 0.2043, 0.328]], "relaxed_in": "r²SCAN", "before_relaxation": {"source": "a calculated one from the Alexandria database", "space_group": "I-42m", "cell": {"a": 6.75, "c": 8.173}, "sites": [["Sr", "2a", 0, 0, 0], ["Cu", "4d", 0, 0.5, 0.25], ["Al", "2b", 0, 0, 0.5], ["Se", "8i", 0.2046, 0.2046, 0.3279]]}}, "values": {"formation_energy_eV_per_atom": -0.96, "energy_above_hull_meV_per_atom": 69, "cohesive_energy_eV_per_atom": 3.87, "band_gap_eV": 0.0, "states_at_fermi_level_per_eV_per_atom": 0.45, "unenhanced_sommerfeld_coefficient_mJ_per_K2_per_mol_of_atoms": 1.06, "density_g_per_cm3": 5.09, "volume_Å3_per_atom": 22.73, "magnetic_order": "none", "dimensions_of_bonding": 3, "is_polar": false, "nearest_neighbours_Å": {"Al–Se": 2.39, "Cu–Se": 2.49, "Sr–Se": 3.13}, "neighbours": {"Sr": "8 Se (4 at 3.13 and 4 at 3.28 Å) [SrSe₈ triangular dodecahedron]", "Cu": "4 Se at 2.49 Å [CuSe₄, with angles of 94 and 151°]", "Al": "4 Se at 2.39 Å [AlSe₄ tetrahedron]", "Se": "1 Al at 2.39 Å, 2 Cu at 2.49 Å and 2 Sr at 3.13 and 3.28 Å"}, "shortest_distances_of_other_pairs_Å": {"Sr–Cu": 3.92, "Cu–Al": 3.92}, "lowest_mixture_of_other_formulas": [{"formula": "SrAl2Se4", "space_group": "Cccm", "share_of_atoms": 0.438, "formation_energy_eV_per_atom": -1.477, "structure_is_from": "the Materials Project"}, {"formula": "Cu3Se2", "space_group": "P-42_1m", "share_of_atoms": 0.312, "formation_energy_eV_per_atom": -0.191, "structure_is_from": "the Materials Project"}, {"formula": "CuSe", "space_group": "P-3m1", "share_of_atoms": 0.125, "formation_energy_eV_per_atom": -0.203, "structure_is_from": "our own calculations"}, {"formula": "SrSe", "space_group": "Fm-3m", "share_of_atoms": 0.125, "formation_energy_eV_per_atom": -2.376, "structure_is_from": "the Materials Project"}], "energy_above_that_mixture_meV_per_atom": 69}, "notes_on_the_results": {"notes": ["Through its 8 Se, Sr shares edges with 8 Cu and 2 Al, and corners with 8 Sr and 4 Al. Through its 4 Se, Cu shares edges with 4 Sr, and corners with 4 Cu (Cu–Se–Cu 144°) and 4 Al. Through its 4 Se, Al shares edges with 2 Sr, and corners with 4 Sr and 8 Cu.", "The formation energy is relative to fcc Sr (ferromagnetic in r²SCAN, unlike the real metal; the moments lower that metal by about 8 meV per Sr atom), fcc Cu, fcc Al and trigonal Se.", "No lower state came from starting with parallel or opposed spins."]}, "run_times": {"relaxation_and_ground_state": ["The learned potential PET-MAD, first guess at the structure, which DFT may not use (8 atoms): 11 s on 4 vCPUs (AMD EPYC).", "r²SCAN single point, 9 runs: from 10 s (8 atoms, 192 k-points, light settings) to 36 s (16 atoms, 96 k-points, spin-polarised, light settings) on 4 vCPUs, summing to 3.0 min.", "r²SCAN single point, 2 runs (16 atoms, 96 k-points, spin-polarised, light settings): 15 to 19 s each on 16 vCPUs (AMD EPYC).", "r²SCAN relaxation (8 atoms, 192 k-points, 5 steps): 21 s on 4 vCPUs (AMD EPYC).", "r²SCAN single point with band energies (8 atoms, 7×7×7 k-mesh, bands at 114 k-points): 41 s on 4 vCPUs (Intel Xeon).", "Together these used 26 vCPU-minutes."]}}